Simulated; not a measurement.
{"formula": "Cu2ZnSiS4", "space_group": "Pc", "property": "point defect", "of": {"defect": "S vacancy", "site": ["S", "2a", 0.6209, 0.1424, 0.9947]}, "method": {"name": "HSE06 supercell at one k-point, with the atoms held where r²SCAN left them after a search in PBEsol, and corrected for its size", "program": "VASP 6.6.1, with our DFT code for the band gap and the permittivities, and pydefect 0.10.1 for the correction", "known_error": "Seven anion vacancies' levels were 0.5 eV from measured ones on average."}, "notes": ["Only the nearest neighbours are listed, so longer bonds may be left out.", "The remaining notes are on the crystal's structure and ground state.", "r²SCAN puts Cu's and Ag's filled d levels too high, so such a compound's gap is typically 0.6 to 1.1 eV too narrow, and can close."], "caution": "Some of these results are doubtful; see the notes after them.", "structure": {"cell": {"a": 6.112, "b": 6.368, "c": 9.575, "beta": 129.64}, "sites": [["Cu", "2a", 0, 0.1542, 0], ["Cu", "2a", 0.2458, 0.329, 0.7508], ["Zn", "2a", 0.747, 0.3254, 0.2467], ["Si", "2a", 0.5033, 0.1732, 0.499], ["S", "2a", 0.1566, 0.175, 0.5034], ["S", "2a", 0.3762, 0.3297, 0.2586], ["S", "2a", 0.6209, 0.1424, 0.9947], ["S", "2a", 0.8625, 0.3263, 0.7397]], "relaxed_in": "r²SCAN", "starting_structure": "a calculated one from the Materials Project"}, "values": {"host_band_gap_eV": 3.05, "stable_charges": [2, 0, -1, -2], "transition_levels": [{"charges": "+2/0", "above_valence_band_eV": 0.33, "below_conduction_band_eV": 2.72}, {"charges": "0/-1", "above_valence_band_eV": 2.18, "below_conduction_band_eV": 0.88}, {"charges": "-1/-2", "above_valence_band_eV": 2.34, "below_conduction_band_eV": 0.71}]}, "ground_state": {"method": "r²SCAN", "program": "our DFT code", "energy_above_hull_meV_per_atom": 0, "magnetic_order": "none"}, "notes_on_the_results": {"notes": ["Charges from +2 to −2 were calculated, in a supercell of 64 atoms whose images lie 11.5 Å apart. There, at one mean-value k-point, away from Γ, VASP relaxed 15 defect structures with PBEsol, and then, with r²SCAN, the best at each charge that the defect held. A relaxation stops, often at its first step in the second functional, once it is predicted to gain under 4 meV more in the first or 8 meV in the second, and that gain is counted. One that runs out of steps may have up to 50 meV left. The size correction (after Kumagai and Oba) uses a static permittivity of 8.5 to 9.0 by axis. Of three sites it is on the one that is lowest at a charge of +2, by 0.15 and 0.64 eV in PBEsol. Its other charges were started only there, and on another site its levels may differ. Of the four sites that S has, only three were calculated.", "VASP then ran HSE06 on five of the defect's structures and on the perfect cell, with the atoms held. Those are the states that were stable in r²SCAN or might become so, and the hybrid hasn't tested any other charge. The valence-band top is the perfect cell's highest level, moved by r²SCAN's step from its k-point to the true top, and the gap of 3.1 eV is HSE06's by our DFT code.", "As the Fermi level rises through the gap, the defect's charge goes from +2 to 0, then −1, then −2. (+2/0) lies 0.33 eV above the valence-band top and 2.72 eV below the conduction-band bottom. It takes more than one electron at once (negative U), and there the charge +1 lies 0.48 eV higher. (0/−1) lies 2.18 eV above the valence-band top and 0.88 eV below the conduction-band bottom. (−1/−2) lies 2.34 eV above the valence-band top and 0.71 eV below the conduction-band bottom.", "Counting from the valence-band top, the study from r²SCAN's energies, in the same gap, has (+2/0) at 0.49 eV; (0/−1) at 2.02 eV; (−1/−2) at 2.36 eV.", "At a charge of +2, its nearest Si (at first 2.14 Å away) moves about 0.95 Å outwards, its 2 nearest Cu (at first 2.29 Å away) move about 0.65 Å outwards, and its nearest Zn (at first 2.32 Å away) moves about 0.7 Å outwards. At a charge of 0, its nearest Si (at first 2.14 Å away) moves about 0.25 Å inwards, its 2 nearest Cu (at first 2.29 Å away) move about 0.55 Å outwards, and its nearest Zn (at first 2.32 Å away) moves about 0.65 Å inwards. At a charge of −1, with one unpaired electron and 62% of the atoms' spin on two Cu, one Zn and one Si, one Cu atom nearby moves 1.4 Å towards the site, and then has 1 Si at 2.35 Å, 1 Cu at 2.45 Å, 1 Zn at 2.47 Å and 1 S at 2.71 Å. At a charge of −2, one Cu atom nearby moves 1.5 Å towards the site, and then has 1 Si at 2.28 Å, 1 Zn at 2.41 Å, 1 Cu at 2.42 Å and 1 S at 2.73 Å.", "The charge −1 is stable by only 0.08 eV, which is within this method's error, so it may not be stable at all. HSE06 often makes so wide a gap too narrow, by a few tenths of an eV or, in the widest, by over 2 eV, so levels may lie further from one edge or both than is given, and one just inside the true gap may be missed."]}, "run_times": {"this_property": ["Our DFT code, r²SCAN single point (16 atoms, 36 k-points): 18 s on 4 vCPUs (Intel Xeon Platinum 8488C).", "Our DFT code, HSE06 single point with band energies (16 atoms, 36 k-points, bands at 3 k-points): 1.7 min on 16 vCPUs (AMD EPYC).", "Our DFT code, r²SCAN single point with band energies (16 atoms, 64 k-points, bands at 4 k-points): 24 s on 4 vCPUs (AMD EPYC).", "Our DFT code, r²SCAN DFPT Γ-point phonons, permittivity and Born charges with their ground state (16 atoms, 54 k-points, further k-points of its own for the field's response): 7.7 min on 4 vCPUs (Intel Xeon Platinum 8259CL).", "pydefect, finite-size charge corrections, 20 runs: 2 to 3 s each on 4 vCPUs, summing to 44 s.", "Its runs, timed or not, include those on the perfect crystal, and the semilocal search for the defect's structures."]}}